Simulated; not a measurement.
{"formula": "Ru2Rh9Pt", "space_group": "P4/mmm", "property": "Mössbauer parameters", "of": {"nucleus": "99Ru"}, "method": {"name": "r²SCAN", "program": "dft", "known_error": "In our tests its isomer shifts missed 11 measured ones by 0.06 mm/s on average, of a range of 1.9."}, "notes": ["The parameters are for atoms at rest. Velocities are for the γ ray of 89.4 keV. The coupling is eQVzz, for the excited level's tabulated quadrupole moment Q of +231 mb (Stone, IAEA, INDC(NDS)-0833, 2021).", "The isomer shift is against Ru metal, from the density at the nucleus by a straight line that is fitted to the measured shifts of 11 sites. Four of those are complex ions, which we calculated in salts of our own choice. We haven't compared this nucleus's calculated couplings with measured ones.", "Spin–orbit coupling is left out, which can move the gradients at and beside Pt. In our tests it moved some heavy elements' by next to nothing, and Bi's in Bi₂Se₃ by over half."], "caution": "Some of these results are doubtful; see the notes after them.", "structure": {"cell": {"a": 3.803, "c": 11.456}, "sites": [["Ru", "2g", 0, 0, 0.331], ["Rh", "1c", 0.5, 0.5, 0], ["Rh", "2e", 0, 0.5, 0.5], ["Rh", "2h", 0.5, 0.5, 0.336], ["Rh", "4i", 0, 0.5, 0.1718], ["Pt", "1a", 0, 0, 0]], "relaxed_in": "r²SCAN", "starting_structure": "a calculated one from the Alexandria database"}, "values": {"sites": {"Ru": {"isomer_shift_mm_per_s": -0.08, "quadrupole_coupling_mm_per_s": -0.06, "Vzz_1e21_V_per_m2": -0.71, "asymmetry": 0, "Vzz_axis": "along c"}}}, "ground_state": {"method": "r²SCAN", "program": "dft", "energy_above_hull_meV_per_atom": 14, "magnetic_order": "none"}, "notes_on_the_results": {"notes": ["At Ru, a coarser mesh of k-points changes the quadrupole coupling by 0.01 mm/s.", "By Löwdin's projections, Ru's d orbitals hold 7.17 electrons, and dxy + dx²−y² − (dxz + dyz)/2 − dz² is −0.01, with z along the axis of Vzz. These counts move charge from anions to cations, so they compare only between sites with like neighbours, and to about 0.03 electron. A positive imbalance makes Vzz more positive, but uneven p orbitals, which aren't counted, often outweigh it."]}, "run_times": {"this_property": ["r²SCAN single point with electric field gradients (12 atoms, 1,152 k-points): 19 s on 16 vCPUs (Intel Xeon).", "r²SCAN single point with electric field gradients (12 atoms, 486 k-points): 27 s on 4 vCPUs (Intel Xeon).", "r²SCAN single point (12 atoms, 486 k-points): 35 s on 4 vCPUs (Intel Xeon).", "Together these used 9.2 vCPU-minutes."]}}